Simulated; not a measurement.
{"title": "Selective deposition: Ru(acac)₂(CO)₂ [bis(acetylacetonato)dicarbonylruthenium] on a layer of the inhibitor Hacac [acetylacetone (enol)] on bare Ru(0001)", "layer": {"each_molecule_binds_by": "Hacac → C₅H₇O₂* + ½ H₂", "molecules_in_the_full_cell": 4, "molecules_per_nm2": 2.5, "note": "The layer is taken as given here, whether or not it would form and last at a process's temperature."}, "notation": "A star marks what is bound to the surface, and an inhibitor's group is written as its formula in square brackets.", "series": [{"series": "Selective deposition: Ru(acac)₂(CO)₂ [bis(acetylacetonato)dicarbonylruthenium] on a layer of Hacac [acetylacetone (enol)] on each surface", "what_changes": "the surface"}, {"series": "Selective deposition: each precursor on a layer of Hacac [acetylacetone (enol)] on bare Ru(0001)", "what_changes": "the precursor"}, {"series": "Selective deposition: Ru(acac)₂(CO)₂ [bis(acetylacetonato)dicarbonylruthenium] on a layer of each inhibitor on bare Ru(0001)", "what_changes": "the inhibitor"}], "method": {"slab": "The slab was cut from the bulk crystal, with 4 atomic layers. The lowest 2 are held at the bulk's places. Its pattern was then repeated in a wider cell. Learned potentials proposed the layer's packing. For this record DFT relaxed all but the 50 held atoms of the slab's 156 (Ru₁₀₀C₂₀H₂₈O₈), in a periodic cell of 13.49 by 13.49 Å at 120° (1.57 nm²) that is 30 Å high. Those atoms and that height are the full layer's.", "dft": "Plane-wave PAW DFT, with a cutoff of 540 eV (around which the plane waves fade out), a 2×2 mesh of k-points shifted from Γ by 0.5 and 0.5 of a step, Gaussian smearing of 0.2 eV and a dipole correction. Each gas is one molecule in a box, at the same cutoff. Structures were converged on r²SCAN+rVV10's own forces, to 0.05 eV/Å, or at worst 0.1, unless a doubt says otherwise, by our optimiser, in which a learned potential only chooses the next point. Each energy is then a single point with a search for lower electronic states, magnetic ones included. The values in optB88-vdW and rev-vdW-DF2 are such single points on r²SCAN+rVV10's structures, and not those methods' own minima or saddles. The values on a finer k-mesh are single points on the same structures.", "search": "The structures were proposed by the potential PET-MAD (PET-MAD-S 1.6, learned from r²SCAN without spin), with D3(BJ) added. For binding, the whole precursor was dropped on the layer from up to 30 starts, and the lowest were briefly annealed with the layer. A reaction's own start counts as bound too, unless the potential's way in to it has a hump that would hinder it. A lower start behind such a hump is noted, or listed as a reaction if it binds by over 1.8 eV. Each search's energies count from the lowest, in DFT, of a few forms of the layer alone, among them any lower one that it had itself made. These reactions were searched, unless a note says otherwise: the sort that is fastest on the clean face and up to two others, at the roomiest places that the layer leaves, and the likeliest of a few sorts of attack on the inhibitor. For each, the precursor was lowered into the layer from up to 30 starts, held with its bonds half made, and annealed. The lowest structures were climbed to saddles, or scanned along those bonds. Where the top was low, the precursor was also drawn back out by stages, to look for a higher point on its way in. DFT then converged the best path's top and its products, but didn't follow the path between them. A saddle has a negative curvature in DFT along the reacting bonds, and may have soft unstable motions besides. Where none was reached, the top is a structure that springs held, without the springs' energy, which can lie above or below the true saddle. Where the way in has a top too, the values are for the one whose free energy at 500 K is estimated to be higher, and each rate takes whichever is higher by its own method and temperature. Where DFT's top came out low enough for the way in to matter, that way was searched again, and its hump is given if DFT has it over 0.1 eV above the top. A second learned potential also annealed some of the best structures, and its structure is used where DFT found that clearly lower. Where that had lowered a saddle much, its products were also relaxed from there, and are given if they're clearly lower. A lower pose or path, or another reaction altogether, may exist.", "warnings": "The optimiser's points go through the program's interface for dynamics, which can warn of a trajectory's energy whenever the search jumps to an unrelated structure. A real change of electronic state at a given structure shows against its single point, and is then listed as a doubt.", "states": "All of these are r²SCAN+rVV10's, unless a key names another method. An atom's number is its place in the cell, and a bonded neighbour is any atom within about 1.3 times the sum of the covalent radii, which at a saddle can be a mere contact. Energies count from the surface before the step, with any arriving gas far away. Atoms' moments are Hirshfeld's. The dipole is the whole cell's, and is positive where its positive end is on top. The room above a site is the mean distance to the inhibitors' nearest heavy atom from points 1.5, 3 and 4.5 Å above it, each counted up to 6 Å. Positions are those of the precursor and the atoms that hold it, with the vacuum along +z.", "rates": "Rates are by transition-state theory, from each named method's energies on r²SCAN+rVV10's structures, with a value for each temperature. The spread is the range of the methods' logarithms. rev-vdW-DF2 and optB88-vdW are close kin, so their agreement shows little. Gases are ideal, with their translation, rigid rotation, symmetry number and spin. Estimated vibrations come from a rule of ours, which turns a gas's rigid motions into soft vibrations and is fitted to calculated ones, so their prefactors are only typical ones. On 919 calculated states, most of them outside that fit, it misses the free energy's thermal part by 12% on average (about 13-fold in a rate at 280 °C), and by far more with bulky ligands, so it's shifted to match a like calculated state where there is one. For a bulky precursor that is bonded or reacting on an insulator's layer, that shift instead comes from fits of ours to how tightly its structure is held, made on about 4,000 calculated states. With each face left out in turn, they miss those states' thermal part by 5% on average (about threefold in a rate at 250 °C). They're less sure in the most crowded states, and at a top that is no saddle. On a conductor's layer the same fits are used, and are less sure, since they were made on insulators. They're corrected there by half of their mean miss on the clean face, for that precursor or else for others. Every site is taken to cover 0.2 nm², to match the calculated one, to ignore its neighbours and to trap each molecule that strikes it while it's empty. Desorption follows from that by detailed balance. “At once” marks a constant over kT/h, about 10¹³ s⁻¹, where this theory fails and no spread is given. A reaction's rate is how fast an unreacted site is converted for good, if that were its only reaction. A product can fall back until its by-product leaves, or until a further step uses it up, which is assumed to take a second. Only the time that a site spends unreacted is counted, so a rate can exceed that step's. The rate includes the wait for a molecule, so it can't exceed the collisions, and methods that all reach that limit may still differ on the barrier. Tunnelling, other conformers and a weakly bound molecule's free gliding are left out, so the spread isn't the whole error. These are single steps on an ideal face, and not rates of growth."}, "known_errors": ["A second check judged r²SCAN+rVV10's mean errors by pass marks that we fixed beforehand. Its measurements are mostly of small molecules, and its desorptions mostly of weakly bound ones, near 200 K. The 55 free-energy barriers to desorption from metals were 22% off, mostly too high, which passes, but is no better than guessing one value for all (rev-vdW-DF2 was 30% off, mostly too low, and misses). Without Au and Ag r²SCAN+rVV10's error is 32%, which would miss. The 31 on bare oxides and graphite were 18% off, which passes (rev-vdW-DF2 was 29% off, and misses). The 20 prefactors of desorption were 1.5 decades off, mostly too high, which only just passes, but is no better than guessing one value for all. The 16 free-energy barriers to a first reaction on metals were 26% off, mostly too low, which misses (rev-vdW-DF2 was 26% off, mostly too low, and misses). The 14 free-energy barriers to a layer's decomposition on metals were 51% off, mostly too high, which misses, and is no better than guessing one value for all (rev-vdW-DF2 was 50% off, and misses). The worst was four times too high, in a perfect layer that left its fragments no free site, and 3 more layers gave no value. The 10 chances that a precursor reacts at a collision were 4.2 decades off, too high in 8, which misses, and is no better than guessing one value for all (rev-vdW-DF2 was 4.0 decades off, too high in 8, and misses). About half of those references are our estimates from the dose that saturates a face, whereas the calculation is for its best site. The 12 chances that H₂ or CH₄ reacts at a collision with a metal were 1.6 decades off, too high in 12, which passes (rev-vdW-DF2 was 1.0 decades off, too high in 10, and passes). The 43 full layers' densities were 27% off, which misses. On metals the outcome was right for 42 of 43 molecules that react on heating, and 18 of 27 that leave whole, which misses. Another 5 of its slowest cases hadn't ended. No rate was checked for a precursor of Mo, Ru or Hf, on a native oxide, or for any precursor on a layer.", "The layer is one packing in a small periodic cell, on an ideal slab, and a missing molecule repeats in every cell. A real layer has a range of gaps, and boundaries and dirt, and can spread aside to make room. A co-reactant can also change it, as by hydrolysing a silane's remaining ligands. So these numbers don't say whether a real film grows. No barrier in a layer has been checked against a measurement.", "Forty cases on layers were searched again, from another seed and with twice the effort. In r²SCAN+rVV10, 76 bound states moved by 0.06 eV on average (5% of the binding), and three were lower by 0.2 to 0.9 eV. 126 reactions' tops moved by 0.15 eV (13% of their mean distance from the gas's level): 12 were lower by 0.2 to 1.3 eV, and 14 higher by 0.2 to 1.0. Both searches share their potentials and their rules for sites, and can miss the same path.", "Outside the rates, energies are electronic ones, extrapolated to no smearing, with no zero-point, thermal or entropy terms and no spin–orbit coupling. They hold for this slab and coverage, and the slab's size wasn't varied for this case.", "These are calculated steps on ideal slabs, and no forecast of whether or where a film grows, even where the methods agree. A rule that we built on such steps called 22 of 50 published cases of selective deposition rightly (44%), where always saying “no selectivity” gets 25."], "on_the_layer_with_one_molecule_missing": {"the_layer_alone": {"room_above_the_roomiest_site_Å": 3.1, "work_function_eV": 3.71, "dipole_e_Å": 1.23}, "binding": {"value": {"quantity": "adsorption energy of the whole precursor, which is negative where it binds", "eV": {"r²SCAN+rVV10": -1.99, "optB88-vdW": -1.43, "rev-vdW-DF2": -1.3, "r²SCAN+rVV10 on a finer k-mesh": -1.98}, "agreement": "The slab's 3 methods with dispersion agree on the sign, and span 0.69 eV, or 35% of r²SCAN+rVV10's value."}, "held_by": "bonding of its C to the face's Ru, bonding of its O to the face's Ru and bonding of its Ru to the face's Ru", "shortest_distances_Å": {"its O to the face's Ru": 2.21, "its C to the face's Ru": 1.92}, "height_of_its_Ru_above_the_undisturbed_layer's_highest_heavy_atom_Å": 0.0, "bader_charge_of_the_bound_molecule_e": -1.22}, "reactions": [{"sort": "scission of its Ru–CO bond", "equation": "Ru(acac)₂(CO)₂ → Ru(acac)₂(CO)* + CO*"}], "not_searched": ["No further reaction was searched, since in the learned potential the precursor reacts freely with the face itself."], "rates": {"celsius": [150, 250, 350], "gas_pressure_Pa": 10, "log10_collisions_with_a_site_per_second": [4.1, 4.1, 4.0], "the_whole_molecule": {"vibrations": "estimated", "entropy_of_adsorption_J_per_mol_K_at_250_C_and_1_bar": -265, "desorption": {"log10_prefactor_per_second_at_250_C": 21.7, "arrhenius_activation_energy_eV_at_250_C": {"r²SCAN+rVV10": 1.97, "rev-vdW-DF2": 1.28, "optB88-vdW": 1.41}, "log10_rate_constant_per_second": {"r²SCAN+rVV10": [-1.7, 2.8, 5.8], "rev-vdW-DF2": [6.5, 9.4, 11.4], "optB88-vdW": [4.9, 8.1, 10.3], "spread": [8.2, 6.6, 5.6]}}, "log10_share_of_sites_taken_if_it_did_not_react": {"r²SCAN+rVV10": [0.0, 0.0, -1.8], "rev-vdW-DF2": [-2.4, -5.3, -7.3], "optB88-vdW": [-0.8, -4.0, -6.2], "spread": [2.4, 5.3, 5.5]}}, "reactions": [{"equation": "Ru(acac)₂(CO)₂ → Ru(acac)₂(CO)* + CO*"}]}}, "run_times": ["annealing of the layer with the learned potential PET-MAD and D3(BJ), 2 runs (142 to 156 atoms): 368 to 1,470 s each on 16 vCPUs (AMD EPYC).", "search for the precursor's poses on the layer with the learned potential PET-MAD and D3(BJ), 2 runs (175 to 189 atoms): 1,172 to 1,216 s each on 16 vCPUs (AMD EPYC).", "search for the precursor's reaction in the layer with the learned potential PET-MAD and D3(BJ), 4 runs (175 to 189 atoms): 3,204 to 5,699 s each on 16 vCPUs (AMD EPYC, Intel Xeon).", "r²SCAN+rVV10 relaxation of a molecule in the DFT code, with the learned potential PET-MAD choosing the steps (33 atoms): 293 s on 16 vCPUs (AMD EPYC).", "r²SCAN+rVV10 single point of a molecule in the DFT code, with a search for lower electronic states, 2 runs (33 atoms): 45 to 55 s each on 16 vCPUs (AMD EPYC).", "r²SCAN+rVV10 relaxation, with the learned potential PET-MAD choosing the steps, 18 runs (142 to 189 atoms): 108 to 4,845 s each on 16 vCPUs (AMD EPYC, Intel Xeon).", "anneals by molecular dynamics, and relaxations with a learned potential, and not DFT, 7 runs (175 to 189 atoms): 131 to 209 s each on one shared H100.", "r²SCAN+rVV10 single point, with a search for lower electronic states, 14 runs (142 to 189 atoms): 2,452 to 14,129 s each on 16 vCPUs (AMD EPYC, Intel Xeon).", "r²SCAN+rVV10 held relaxation, with the learned potential PET-MAD choosing the steps (189 atoms): 1,012 s on 16 vCPUs (Intel Xeon).", "r²SCAN+rVV10 search for a saddle in the DFT code, with the learned potential PET-MAD choosing the steps, 5 runs (175 to 189 atoms): 953 to 2,020 s each on 16 vCPUs (AMD EPYC, Intel Xeon).", "r²SCAN+rVV10 relaxation of a molecule in the DFT code, with the learned potential PET-MAD choosing the steps (15 atoms): 41 s on 8 vCPUs (AMD EPYC).", "r²SCAN+rVV10 single point of a molecule in the DFT code, with a search for lower electronic states, 2 runs (15 atoms): 29 to 48 s each on 8 vCPUs (AMD EPYC).", "rev-vdW-DF2 single point, with a search for lower electronic states, 13 runs (142 to 189 atoms): 1,123 to 3,906 s each on 16 vCPUs (AMD EPYC, Intel Xeon).", "optB88-vdW single point, with a search for lower electronic states, 13 runs (142 to 189 atoms): 787 to 3,801 s each on 16 vCPUs (AMD EPYC, Intel Xeon).", "r²SCAN+rVV10 single point, with a search for lower electronic states, 14 runs (142 to 189 atoms): 1,202 to 4,952 s each on 60 vCPUs (AMD EPYC, Intel Xeon).", "rev-vdW-DF2 single point of a molecule in the DFT code, with a search for lower electronic states (33 atoms): 26 s on 16 vCPUs (AMD EPYC).", "optB88-vdW single point of a molecule in the DFT code, with a search for lower electronic states (33 atoms): 89 s on 16 vCPUs (Intel Xeon).", "rev-vdW-DF2 single point, with a search for lower electronic states (189 atoms): 375 s on 32 vCPUs (AMD EPYC).", "optB88-vdW single point, with a search for lower electronic states (189 atoms): 314 s on 32 vCPUs (AMD EPYC).", "rev-vdW-DF2 single point of a molecule in the DFT code, with a search for lower electronic states (15 atoms): 19 s on 8 vCPUs (AMD EPYC).", "optB88-vdW single point of a molecule in the DFT code, with a search for lower electronic states (15 atoms): 19 s on 8 vCPUs (AMD EPYC).", "search for the precursor's way in between the inhibitors with the learned potential PET-MAD and D3(BJ) (189 atoms): 1,406 s on 16 vCPUs (Intel Xeon)."]}